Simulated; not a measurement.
{"formula": "CdP2", "space_group": "I4_122", "property": "point defect", "of": {"defect": "S on P's site"}, "method": {"name": "r²SCAN supercell at one k-point, searched from several starting structures in PBEsol, corrected for its size, and set against HSE06's band edges", "program": "VASP 6.6.1, with our DFT code for the band edges and the permittivity, and pydefect 0.10.1 for the correction"}, "notes": ["Charges from +1 to −1 were calculated, in a supercell of 48 atoms whose images lie 11.0 Å apart. There, at one mean-value k-point, away from Γ, VASP relaxed eleven defect structures with PBEsol, and then, with r²SCAN, the best at each charge that the defect held. A relaxation stops, often at its first step in the second functional, once it is predicted to gain under 4 meV more in the first or 8 meV in the second, and that gain is counted. One that runs out of steps may have up to 50 meV left. The size correction (after Kumagai and Oba) uses a static permittivity of 12.7 to 14.9 by axis.", "Only the nearest neighbours are listed, so longer bonds may be left out."], "structure": {"cell": {"a": 7.75, "c": 4.481}, "sites": [["Cd", "4a", 0, 0, 0], ["P", "8f", 0.4234, 0.25, 0.125]], "relaxed_in": "r²SCAN", "starting_structure": "a calculated one from the Alexandria database"}, "values": {"host_band_gap_eV": 1.37, "stable_charges": [1, 0], "transition_levels": [{"charges": "+1/0", "above_valence_band_eV": 1.35, "below_conduction_band_eV": 0.02, "kind": "shallow donor"}], "formation_energy_with_fermi_level_at_valence_band_top_eV": {"+1": 0.52, "0": 1.86, "-1": 3.6}, "formation_energy_with_fermi_level_in_mid_gap_eV": 1.2, "growth_for_these_energies": {"favours_the_defect": "most", "chemical_potentials_from_elements_at_0_K_eV": {"S": -1.23, "P": -0.08}, "in_equilibrium_with": ["solid CdP₄ from the Materials Project", "solid CdS from the Materials Project"]}}, "ground_state": {"method": "r²SCAN", "program": "our DFT code", "energy_above_hull_meV_per_atom": 20, "magnetic_order": "none"}, "notes_on_the_results": {"notes": ["Aligned by the mean electrostatic potential, HSE06's valence-band top lies 0.26 eV below r²SCAN's, and its conduction-band bottom 0.12 eV above r²SCAN's, whose gap is 0.99 eV with the supercell's settings. Unless it is said below, a deep level stays put while those edges move, so its depth changes by that edge's shift.", "The level (+1/0) is shallow: no deeper state of its electron was found by a search that began in PBEsol, and a hydrogen-like model with a calculated band mass of 0.31 free-electron masses binds it by roughly 0.024 eV. No negative state was found to be stable in the gap (though the crossing (+1/−1) lies only 0.17 eV inside the conduction band).", "At a charge of +1, it has 2 P at 2.17 Å, where P had 2 P at 2.21 Å and 2 Cd at 2.63 Å (of which 2 Cd are now 2.87 Å away).", "At a charge of −1 it or the atoms near it can rearrange, but the best such structure that was found misses being stable by 0.36 eV where it comes nearest: it has 1 P at 2.12 Å and 2 Cd at 2.66 Å, where P had 2 P at 2.21 Å and 2 Cd at 2.63 Å (of which 1 P is now 3.35 Å away), and lies 0.4 Å off the site, and one P atom has moved 0.8 Å away from the defect's site.", "The remaining notes are on the crystal's structure and ground state.", "The crystal lies 20 meV per atom above another structure of this formula, one from the Materials Project in space group P4_12_12.", "At its size, the gap in r²SCAN is typically 20 to 40% too narrow, by our tests, and can be under half the real one."], "on_the_method": {"known_error": "Twenty donors' levels were 0.15 eV from measured ones on average, but the seven deeper than 0.1 eV were 0.4 off and the worst 1.4; formation energies were 0.5 eV off for Schottky and Frenkel pairs, nearly all in halides, and a like calculation of neutral oxygen vacancies was 0.8 eV off."}}, "run_times": {"this_property": ["Our DFT code, r²SCAN single point (6 atoms, 81 k-points): 5 s on 4 vCPUs (AMD EPYC).", "Our DFT code, HSE06 single point with band energies (6 atoms, 6×6×6 k-mesh, bands at 1 k-point): 45 s on 16 vCPUs (AMD EPYC).", "Our DFT code, r²SCAN single point with band energies (6 atoms, 192 k-points, bands at 4 k-points): 8 s on 4 vCPUs (AMD EPYC).", "Our DFT code, r²SCAN DFPT Γ-point phonons, permittivity and Born charges with their ground state (6 atoms, 108 k-points, 9×9×9 k-mesh for the density and further k-points of its own for the field's response): 92 s on 4 vCPUs (AMD EPYC).", "pydefect, finite-size charge corrections, 10 runs: 2 to 3 s each on 4 vCPUs (AMD EPYC), summing to 26 s.", "Its runs, timed or not, include those on the perfect crystal, and any on an element, but not those behind its hull of competing phases."]}}